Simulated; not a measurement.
{"formula": "Ag10Si4O13", "space_group": "P-1", "property": "point defect", "of": {"defect": "interstitial H"}, "method": {"name": "DD-RSH-CAM supercell at one k-point, with the atoms held where r²SCAN left them after a search in PBEsol, and corrected for its size", "program": "VASP 6.6.1, with our DFT code for the band gap and the permittivities, and pydefect 0.10.1 for the correction", "known_error": "Hydrogen's levels were 0.13 eV from measured ones on average in eight semiconductors."}, "notes": ["Charges from +1 to −1 were calculated, in a supercell of 108 atoms whose images lie 10.9 Å apart. There, at one mean-value k-point, away from Γ, VASP relaxed twelve defect structures with PBEsol, and then, with r²SCAN, the best at each charge that the defect held. A relaxation stops, often at its first step in the second functional, once it is predicted to gain under 4 meV more in the first or 8 meV in the second, and that gain is counted. One that runs out of steps may have up to 50 meV left. The size correction (after Kumagai and Oba) uses a static permittivity of 9.8 to 15.2 by axis.", "VASP then ran DD-RSH-CAM on four of the defect's structures and on the perfect cell, with the atoms held. Those are the states that were stable in r²SCAN or might become so, and the hybrid hasn't tested any other charge. The valence-band top is the perfect cell's highest level, moved by r²SCAN's step from its k-point to the true top, and the gap of 2.6 eV is DD-RSH-CAM's by our DFT code. DD-RSH-CAM's share of exact exchange falls from 100% at short range to 22% at long range, which is the inverse of the crystal's electronic permittivity, and is half way between at 0.3 Å.", "Only its likeliest places were calculated, so a lower one may have been missed. Only the nearest neighbours are listed, so longer bonds may be left out.", "The remaining notes are on the crystal's structure and ground state.", "r²SCAN puts Cu's and Ag's filled d levels too high, so such a compound's gap is typically 0.8 to 1.5 eV too narrow, and can close."], "caution": "Some of these results are doubtful; see the notes after them.", "values": {"host_band_gap_eV": 2.62, "stable_charges": [1, 0], "transition_levels": [{"charges": "+1/0", "above_valence_band_eV": 2.57, "below_conduction_band_eV": 0.05, "kind": "shallow donor"}]}, "structure": {"cell": {"a": 7.996, "b": 9.211, "c": 11.367, "alpha": 112.49, "beta": 98.25, "gamma": 101.56}, "sites": [["Ag", "2i", 0.0114, 0.1968, 0.076], ["Ag", "2i", 0.1231, 0.5983, 0.1341], ["Ag", "2i", 0.1678, 0.7192, 0.4202], ["Ag", "2i", 0.1539, 0.4058, 0.4205], ["Ag", "2i", 0.2131, 0.1654, 0.5626], ["Ag", "2i", 0.3208, 0.3695, 0.9295], ["Ag", "2i", 0.3049, 0.0693, 0.0606], ["Ag", "2i", 0.3836, 0.7673, 0.0431], ["Ag", "2i", 0.4269, 0.8691, 0.3282], ["Ag", "2i", 0.4297, 0.267, 0.4076], ["Si", "2i", 0.0716, 0.966, 0.2499], ["Si", "2i", 0.2159, 0.577, 0.7451], ["Si", "2i", 0.2637, 0.9106, 0.7344], ["Si", "2i", 0.4464, 0.5118, 0.2511], ["O", "2i", 0.0158, 0.791, 0.1226], ["O", "2i", 0.1093, -0.005, 0.7082], ["O", "2i", 0.1154, 0.4093, 0.6166], ["O", "2i", 0.1572, 0.7287, 0.7216], ["O", "2i", 0.1691, 0.5797, 0.8793], ["O", "2i", 0.1768, 0.1185, 0.2231], ["O", "2i", 0.1893, 0.9588, 0.376], ["O", "2i", 0.2745, 0.4215, 0.1271], ["O", "2i", 0.3675, 0.8872, 0.6208], ["O", "2i", 0.3894, 0.5578, 0.3892], ["O", "2i", 0.3914, 0.0143, 0.8809], ["O", "2i", 0.4311, 0.6176, 0.7606], ["O", "2i", 0.4318, 0.3268, 0.7556]], "relaxed_in": "r²SCAN", "starting_structure": "a measured one from the Crystallography Open Database"}, "ground_state": {"method": "r²SCAN", "program": "our DFT code", "energy_above_hull_meV_per_atom": 23, "magnetic_order": "none"}, "notes_on_the_results": {"notes": ["As the Fermi level rises through the gap, the defect's charge goes from +1 to 0. (+1/0) is shallow: no deeper state of its electron was found, and a hydrogen-like model with a calculated band mass of 0.52 free-electron masses binds it by roughly 0.052 eV. No negative state was found to be stable in the gap (though the crossing (+1/−1) lies only 0.28 eV inside the conduction band).", "Counting from the valence-band top, the study from r²SCAN's energies, in HSE06's gap of 1.6 eV, has (+1/0) shallow, about 0.052 eV from the conduction-band bottom by a hydrogen-like model.", "At a charge of +1, it has 1 O at 0.98 Å.", "These further numbers aren't settled. Another state at a charge of 0 isn't counted, since some of the charge is in a band. If it is counted, then by DD-RSH-CAM's own states, at +1, 0 and −1, (+1/0) lies 0.20 eV inside the conduction band. The energy of so spread an electron depends on the cell. At its one k-point, the perfect crystal's lowest empty level lies 0.56 eV above the conduction-band bottom, and the electron gains up to 0.34 eV by exchange with itself.", "A shallow level's depth isn't the hybrid's own, since the model takes its mass and permittivity from the study in r²SCAN. In our tests on nine oxides of Zn, Cd or main-group metals, DD-RSH-CAM's gap was always wider than the measured one, by 0.7 eV on average. So this gap may be too wide, and levels may lie nearer one edge or both than is given.", "The remaining notes are on the crystal's structure and ground state.", "The crystal's relaxation moved far from the starting structure."]}, "run_times": {"this_property": ["Our DFT code, r²SCAN DFPT permittivity and Born charges with their ground state (54 atoms, 60 k-points, further k-points of its own for the field's response): 20 min on 16 vCPUs (AMD EPYC).", "Our DFT code, RPA@r²SCAN dielectric matrix at one q-point with its ground state (54 atoms, 1 k-point, 3,066 empty bands, 100 eV screening cutoff): 3.2 min on 16 vCPUs (AMD EPYC).", "Our DFT code, DD-RSH-CAM single point (54 atoms, 12 k-points): 8.0 min on 32 vCPUs (AMD EPYC).", "Our DFT code, DD-RSH-CAM's screened stand-in single point with band energies (54 atoms, 12 k-points, bands at 1 k-point): 10 min on 32 vCPUs (AMD EPYC).", "Our DFT code, r²SCAN single point (54 atoms, 18 k-points): 15 s on 16 vCPUs (AMD EPYC).", "Our DFT code, HSE06 single point with band energies (54 atoms, 12 k-points, bands at 1 k-point): 7.5 min on 32 vCPUs (AMD EPYC).", "Our DFT code, r²SCAN single point with band energies (54 atoms, 36 k-points, bands at 4 k-points): 28 s on 16 vCPUs (AMD EPYC).", "Our DFT code, r²SCAN DFPT Γ-point phonons, permittivity and Born charges with their ground state (54 atoms, 60 k-points, further k-points of its own for the field's response): 61 min on 16 vCPUs (AMD EPYC).", "pydefect, finite-size charge corrections, 14 runs: 2 to 4 s each on 4 vCPUs (Intel Xeon), summing to 30 s.", "Its runs, timed or not, include those on the perfect crystal, and the semilocal search for the defect's structures."]}}